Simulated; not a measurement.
{"formula": "V6PdGe", "space_group": "Pm-3", "property": "orbital make-up of the electronic states", "method": {"name": "r²SCAN, with Löwdin's projections of the states", "program": "our DFT code", "known_error": "In our tests on 61 crystals, our DFT code and VASP agreed within 0.05 eV on a centre and 1 point on a share nine times in ten, but another choice of orbitals often changes a share by 10 to 60% of itself, and typically moves a centre by 0.1 eV, or by 0.3 for an early metal's d and 0.7 for a metal's p."}, "notes": ["Our DFT code projects the states on free atoms' orbitals, made orthogonal by Löwdin's method, and our own script averages over energy, so counts and shares are approximate.", "A shell's centre is the mean energy of the middle 80% of its filled states, over all its element's atoms, and its marks are the means around their 10% and 90% points. Its count includes its share of the bonds, so a formally empty shell has one too.", "Energies are from the Fermi level, and states are counted down to −12 eV, or −17 for V 3d, Ge 4s and Ge 4p. A shell may have gaps between its marks, so its centre is a mean and needn't be a level. Weight in a distant band can pull a mark far out, and the centre too.", "Densities of states are of both spins, and are converged to about 5%, except beside narrow peaks and in dips. Those at the Fermi level are averaged over about 0.1 eV, so beside a steep edge they take in its tail.", "The rest of the states lies in shells that aren't named, such as most elements' outer s, or in no orbital, as between the atoms. Most metals' empty p shells aren't projected on, so their neighbours' counts and shares take in part of that weight.", "The remaining notes are on the crystal's structure and ground state.", "r²SCAN can give a metal moments that are too large, or that the real one lacks, and can choose the wrong order."], "caution": "The crystal's structure or ground state is in some doubt; see the notes after the results.", "values": {"filled_shells": {"V 3d": {"electrons_per_atom": 4.0, "centre_eV": -1.65, "lower_mark_eV": -4.1, "upper_mark_eV": -0.3}, "Pd 4d": {"electrons_per_atom": 9.1, "centre_eV": -4.46, "lower_mark_eV": -5.0, "upper_mark_eV": -2.7}, "Ge 4s": {"electrons_per_atom": 1.4, "centre_eV": -9.8, "lower_mark_eV": -10.3, "upper_mark_eV": -6.1}, "Ge 4p": {"electrons_per_atom": 3.3, "centre_eV": -3.88, "lower_mark_eV": -5.6, "upper_mark_eV": -1.7}}, "states_at_the_fermi_level_per_eV_per_atom": 1.15, "mean_states_per_eV_per_atom_in_ranges_from_the_fermi_level": {"−1.5 to 0 eV": 1.17, "−0.3 to 0 eV": 1.08, "0 to 0.3 eV": 1.21, "0 to 1.5 eV": 0.89}, "shares_at_the_fermi_level_percent": {"V 3d": 85, "Pd 4d": 5, "Ge 4p": 2, "the rest": 8}, "states_at_the_fermi_level_per_eV_per_atom_of_its_element": {"V 3d": 1.3, "Pd 4d": 0.45, "Ge 4s": 0.021, "Ge 4p": 0.21}}, "structure": {"cell": {"a": 4.789}, "sites": [["V", "6f", 0.2507, 0, 0.5], ["Pd", "1a", 0, 0, 0], ["Ge", "1b", 0.5, 0.5, 0.5]], "relaxed_in": "r²SCAN", "starting_structure": "a calculated one, made by putting other elements into a structure from the Materials Project or the Crystallography Open Database and relaxing it with the learned potential PET-OMat"}, "ground_state": {"method": "r²SCAN", "program": "our DFT code", "energy_above_hull_meV_per_atom": 28, "magnetic_order": "antiferromagnetic"}, "notes_on_the_results": {"notes": ["Within 1.5 eV of the Fermi level the density of states, per eV and atom and averaged over about 0.1 eV, is highest (1.78) at −1.20 eV. It stays above half of that from −2.33 to −0.73 eV, which reaches beyond those 1.5 eV. Within 1.5 eV of the Fermi level it is lowest (0.44) at +0.80 eV.", "The remaining notes are on the crystal's structure and ground state.", "In its magnetic order, a distortion strains the crystal by up to 0.7% and shifts atoms by up to 0.02 Å, which is averaged out in the structure that is given."]}, "run_times": {"this_property": ["Our DFT code, r²SCAN single point with density of states (8 atoms, 8×8×8 k-mesh, 14×14×14 k-mesh for the density of states, spin-polarised): 86 s on 16 vCPUs (AMD EPYC)."]}}